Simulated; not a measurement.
{"material": "amorphous La₀.₅Ta₀.₅O₁.₂₂N₀.₅₂ on 3C-SiC", "family": "amorphous insulators on silicon, germanium and other cubic channels", "design": {"channel": "3C-SiC", "host": "Ta", "guest": "La", "share": 0.5, "nitrogen": 0.3}, "what": "one periodic stack of amorphous La₀.₅Ta₀.₅O₁.₂₂N₀.₅₂ and 3C-SiC(001), with two interfaces", "formula": "La14Ta14C60N20O46Si70", "method": "A stack is periodic, with two abrupt interfaces on 3C-SiC(001), and has no native oxide, interlayer, hydrogen or fixed charge. Both of the channel's faces end in Si. The insulator has just enough extra anions to take the electrons of the faces' cut bonds. The insulator was melted and quenched between the faces by the learned potential PET-MAD, with every mass set to 25 u, under restraints that keep the channel whole, its back bonds free of anions, the anions apart and the film unpolarised. Then r²SCAN relaxed it for up to about eight steps at one k-point, with the channel's inner planes held, and lined up the two sides by the potentials at their atoms. The insulator's edges are medians over 6 cells of the glass alone, which PET-MAD quenched and r²SCAN relaxed. They are from PBE0 with 1/ε∞ of exact exchange, in one snapshot of PET-MAD's zero-point and 300 K vibrations. The channel's edges are HSE06's at r²SCAN's lattice, with the valence edge raised as spin–orbit coupling raises r²SCAN's. The code is our DFT code, but for the channel's lattice and spin–orbit shift and the glass's ε∞, which are VASP's.", "check_against_measurements": {"summary": "This method failed its check, against internal photoemission from one group on 12 channels and photoemission from seven groups on silicon. Between channels, a change in the insulator's conduction edge over the channel's valence edge was 0.68 eV off (root mean square), where 0.5 was allowed and predicting no change gives 0.70. A change of insulator was 0.69 eV off for electrons, against 0.64, and 0.87 for holes, against 0.92. Without silica, both were about twice as far off as predicting no change. Against internal photoemission, the conduction edges of insulators other than silica lay 0.5 eV too low on silicon, on average, and 0.5 eV too high on germanium. Barriers for holes were 0.7 eV too high on average, and Al₂O₃'s and HfO₂'s on silicon 0.9 to 2.3 eV too high. Nine of the alloy channels weren't compared, SiGe among them. The channel's gap, which the barrier for electrons subtracts, is unchecked, as are the density, the permittivity and the bonds.", "properties": {}}, "caveats": ["The potential feels no long-range field, and it sets where the ions near the interface end up, and so the interface's dipole. Melting eight pairs again in r²SCAN moved their mean barriers by up to 0.7 eV, and the standard errors leave that out.", "A stack has a gap if r²SCAN gives it over 0.3 eV at its one k-point. The others are averaged in, and the mean is unsound if they are the majority.", "By our own rule, a cell is partly crystallised if its cations' strongest Bragg peak is over half a perfect crystal's. Glassy ones have 0.15 to 0.4 of it, and some lie between.", "The hybrid's gaps of these glasses can miss those of real films by about 2 eV either way. Silica's is 9.9 eV against a measured 8.9 (Afanas'ev and Stesmans, 2000)."], "this_stack": {"electron_barrier_ev": 1.592, "hole_barrier_ev": 0.426, "r2scan_gap_at_one_k_point_ev": 2.474}, "mean_of_all_stacks": {"electron_barrier_ev": 1.089, "hole_barrier_ev": 0.935, "percent_with_a_gap": 100.0}, "partly_crystallised": false, "strongest_bragg_peak_of_the_cations": 0.384, "mean_atom_of_the_channel_faces": {"bonds_to_insulator_anions": 2.0, "bonds_to_insulator_cations": 0.0, "bonds_along_the_face": 0.0, "share_with_under_four_bonds": 0.0}, "largest_force_left_ev_angstrom": 0.168, "quench_ps": 13.8, "structure_from_learned_potential": {"lattice_angstrom": [[8.708, 4.354, 0.0], [-4.354, 8.708, 0.0], [0.0, 0.0, 30.855]], "sites_fractional": [["Si", 0.0071, 0.0046, 0.4205], ["Si", 0.299, 0.1004, 0.4231], ["Si", 0.1907, 0.3972, 0.4226], ["Si", 0.4789, 0.4935, 0.4204], ["Si", 0.4178, 0.8072, 0.4206], ["Si", 0.7078, 0.9005, 0.4194], ["Si", 0.6006, 0.1998, 0.4236], ["Si", 0.8927, 0.295, 0.4254], ["Si", 0.7687, 0.5754, 0.4287], ["Si", 0.1306, 0.7147, 0.4272], ["C", 0.2478, 0.2501, 0.388], ["C", 0.3555, 0.9535, 0.3873], ["C", 0.45, 0.6503, 0.387], ["C", 0.5448, 0.3466, 0.3877], ["C", 0.6517, 0.0509, 0.3872], ["C", 0.7538, 0.7397, 0.3915], ["C", 0.8424, 0.4462, 0.3902], ["C", 0.9488, 0.1524, 0.3877], ["C", 0.0565, 0.849, 0.3889], ["C", 0.1477, 0.5552, 0.3908], ["Si", 0.0989, 0.2005, 0.3526], ["Si", 0.2033, 0.901, 0.3525], ["Si", 0.2973, 0.601, 0.3525], ["Si", 0.397, 0.2981, 0.3523], ["Si", 0.5021, 0.0021, 0.3519], ["Si", 0.6018, 0.6975, 0.3526], ["Si", 0.6967, 0.3981, 0.3528], ["Si", 0.8012, 0.1013, 0.3522], ["Si", 0.9044, 0.7955, 0.3542], ["Si", 0.996, 0.5023, 0.3547], ["C", 0.15, 0.05, 0.3175], ["C", 0.45, 0.15, 0.3175], ["C", 0.35, 0.45, 0.3175], ["C", 0.65, 0.55, 0.3175], ["C", 0.55, 0.85, 0.3175], ["C", 0.85, 0.95, 0.3175], ["C", 0.75, 0.25, 0.3175], ["C", 0.05, 0.35, 0.3175], ["C", 0.95, 0.65, 0.3175], ["C", 0.25, 0.75, 0.3175], ["Si", 0.0, 0.0, 0.2822], ["Si", 0.3, 0.1, 0.2822], ["Si", 0.2, 0.4, 0.2822], ["Si", 0.5, 0.5, 0.2822], ["Si", 0.4, 0.8, 0.2822], ["Si", 0.7, 0.9, 0.2822], ["Si", 0.6, 0.2, 0.2822], ["Si", 0.9, 0.3, 0.2822], ["Si", 0.8, 0.6, 0.2822], ["Si", 0.1, 0.7, 0.2822], ["C", 0.25, 0.25, 0.247], ["C", 0.35, 0.95, 0.247], ["C", 0.45, 0.65, 0.247], ["C", 0.55, 0.35, 0.247], ["C", 0.65, 0.05, 0.247], ["C", 0.75, 0.75, 0.247], ["C", 0.85, 0.45, 0.247], ["C", 0.95, 0.15, 0.247], ["C", 0.05, 0.85, 0.247], ["C", 0.15, 0.55, 0.247], ["Si", 0.1, 0.2, 0.2117], ["Si", 0.2, 0.9, 0.2117], ["Si", 0.3, 0.6, 0.2117], ["Si", 0.4, 0.3, 0.2117], ["Si", 0.5, 1.0, 0.2117], ["Si", 0.6, 0.7, 0.2117], ["Si", 0.7, 0.4, 0.2117], ["Si", 0.8, 0.1, 0.2117], ["Si", 0.9, 0.8, 0.2117], ["Si", 1.0, 0.5, 0.2117], ["C", 0.15, 0.05, 0.1764], ["C", 0.45, 0.15, 0.1764], ["C", 0.35, 0.45, 0.1764], ["C", 0.65, 0.55, 0.1764], ["C", 0.55, 0.85, 0.1764], ["C", 0.85, 0.95, 0.1764], ["C", 0.75, 0.25, 0.1764], ["C", 0.05, 0.35, 0.1764], ["C", 0.95, 0.65, 0.1764], ["C", 0.25, 0.75, 0.1764], ["Si", 0.0, 0.0, 0.1411], ["Si", 0.3, 0.1, 0.1411], ["Si", 0.2, 0.4, 0.1411], ["Si", 0.5, 0.5, 0.1411], ["Si", 0.4, 0.8, 0.1411], ["Si", 0.7, 0.9, 0.1411], ["Si", 0.6, 0.2, 0.1411], ["Si", 0.9, 0.3, 0.1411], ["Si", 0.8, 0.6, 0.1411], ["Si", 0.1, 0.7, 0.1411], ["C", 0.25, 0.25, 0.1058], ["C", 0.35, 0.95, 0.1058], ["C", 0.45, 0.65, 0.1058], ["C", 0.55, 0.35, 0.1058], ["C", 0.65, 0.05, 0.1058], ["C", 0.75, 0.75, 0.1058], ["C", 0.85, 0.45, 0.1058], ["C", 0.95, 0.15, 0.1058], ["C", 0.05, 0.85, 0.1058], ["C", 0.15, 0.55, 0.1058], ["Si", 0.1001, 0.2006, 0.0714], ["Si", 0.2014, 0.8981, 0.0713], ["Si", 0.3006, 0.5999, 0.0704], ["Si", 0.4013, 0.2997, 0.0705], ["Si", 0.501, 0.9994, 0.0703], ["Si", 0.5991, 0.7019, 0.0703], ["Si", 0.6995, 0.4012, 0.0705], ["Si", 0.7994, 0.1007, 0.0707], ["Si", 0.8993, 0.8004, 0.0711], ["Si", 0.9998, 0.5009, 0.0708], ["C", 0.1518, 0.0501, 0.0363], ["C", 0.4534, 0.1504, 0.0348], ["C", 0.3508, 0.4488, 0.0348], ["C", 0.6486, 0.5516, 0.0353], ["C", 0.5498, 0.8519, 0.0341], ["C", 0.8494, 0.9502, 0.0357], ["C", 0.7506, 0.2509, 0.0349], ["C", 0.0514, 0.3495, 0.0347], ["C", 0.9498, 0.6509, 0.0352], ["C", 0.2508, 0.751, 0.0347], ["Si", 0.0024, 0.9962, 0.004], ["Si", 0.3025, 0.0979, 0.003], ["Si", 0.201, 0.4013, 0.0008], ["Si", 0.4998, 0.5031, 0.9996], ["Si", 0.4021, 0.7958, 0.9988], ["Si", 0.6987, 0.9065, 0.9986], ["Si", 0.6043, 0.1974, 0.998], ["Si", 0.8997, 0.3035, 0.0015], ["Si", 0.7966, 0.6064, 0.0013], ["Si", 0.1006, 0.6994, 0.0012], ["Ta", 0.2935, 0.3996, 0.6492], ["O", 0.8414, 0.5471, 0.4763], ["N", 0.0076, 0.3866, 0.8008], ["O", 0.8065, 0.8707, 0.874], ["O", 0.2831, 0.7618, 0.4487], ["O", 0.0701, 0.7262, 0.5617], ["O", 0.4303, 0.7265, 0.6216], ["La", 0.1244, 0.9605, 0.5224], ["N", 0.2064, 0.5955, 0.8593], ["O", 0.7777, 0.8517, 0.7146], ["N", 0.1796, 0.8697, 0.6405], ["O", 0.5076, 0.7057, 0.7163], ["N", 0.9417, 0.1744, 0.7487], ["O", 0.5864, 0.1722, 0.5592], ["La", 0.7979, 0.993, 0.7813], ["O", 0.0497, 0.7079, 0.4723], ["O", 0.6417, 0.8538, 0.5782], ["O", 0.6939, 0.6273, 0.6459], ["O", 0.8528, 0.9567, 0.4448], ["O", 0.624, 0.9876, 0.6583], ["N", 0.7439, 0.2452, 0.4561], ["Ta", 0.6057, 0.2697, 0.8394], ["N", 0.1508, 0.0502, 0.4508], ["La", 0.7132, 0.0218, 0.5204], ["O", 0.0663, 0.7246, 0.7545], ["O", 0.956, 0.1466, 0.9765], ["O", 0.5482, 0.3501, 0.9746], ["N", 0.6614, 0.0545, 0.9684], ["O", 0.4747, 0.4382, 0.6325], ["N", 0.4596, 0.3555, 0.8659], ["La", 0.446, 0.047, 0.6058], ["N", 0.9136, 0.0343, 0.5638], ["Ta", 0.0852, 0.1796, 0.8], ["O", 0.3148, 0.8051, 0.7824], ["Ta", 0.8889, 0.6901, 0.7318], ["O", 0.4509, 0.1477, 0.4482], ["O", 0.3059, 0.9464, 0.8565], ["O", 0.3411, 0.2071, 0.6552], ["N", 0.5615, 0.9719, 0.765], ["O", 0.9689, 0.7144, 0.6733], ["N", 0.801, 0.5909, 0.5672], ["N", 0.8173, 0.7299, 0.7923], ["La", 0.9382, 0.5141, 0.6313], ["O", 0.3705, 0.9401, 0.6959], ["O", 0.6718, 0.5734, 0.8981], ["O", 0.8922, 0.3316, 0.5788], ["O", 0.6123, 0.5377, 0.4498], ["Ta", 0.5523, 0.8956, 0.7086], ["O", 0.8218, 0.8152, 0.5121], ["Ta", 0.0001, 0.1778, 0.595], ["O", 0.3467, 0.9545, 0.9746], ["O", 0.1885, 0.2654, 0.8491], ["La", 0.4284, 0.5906, 0.8911], ["N", 0.8444, 0.4536, 0.9726], ["O", 0.045, 0.3484, 0.448], ["O", 0.9581, 0.0906, 0.6498], ["O", 0.0503, 0.8523, 0.9759], ["N", 0.8428, 0.4989, 0.7161], ["La", 0.8442, 0.8937, 0.6336], ["N", 0.6791, 0.3232, 0.7816], ["O", 0.1992, 0.5662, 0.6257], ["La", 0.6855, 0.3935, 0.5298], ["O", 0.5437, 0.0847, 0.8457], ["La", 0.342, 0.1567, 0.8927], ["Ta", 0.0812, 0.4506, 0.8572], ["N", 0.991, 0.0423, 0.8314], ["La", 0.8629, 0.0815, 0.9042], ["Ta", 0.4501, 0.898, 0.8146], ["Ta", 0.2417, 0.7542, 0.5991], ["La", 0.1627, 0.0951, 0.6922], ["O", 0.009, 0.354, 0.908], ["N", 0.913, 0.5719, 0.8659], ["N", 0.5515, 0.7541, 0.8407], ["Ta", 0.9178, 0.6661, 0.5228], ["O", 0.3384, 0.4458, 0.4476], ["O", 0.1003, 0.3229, 0.6451], ["O", 0.5288, 0.5559, 0.5498], ["O", 0.5633, 0.8569, 0.4476], ["O", 0.2533, 0.246, 0.9744], ["La", 0.1176, 0.8004, 0.8282], ["Ta", 0.5999, 0.6695, 0.5923], ["N", 0.7497, 0.2804, 0.883], ["O", 0.3188, 0.4714, 0.7041], ["Ta", 0.8234, 0.4478, 0.9078], ["O", 0.7534, 0.7548, 0.9761], ["Ta", 0.8631, 0.352, 0.7603], ["O", 0.3175, 0.8849, 0.5581], ["O", 0.1761, 0.1454, 0.5719], ["La", 0.5802, 0.4943, 0.6987], ["O", 0.1499, 0.5497, 0.9764], ["Ta", 0.7519, 0.707, 0.8506], ["N", 0.4465, 0.6475, 0.9703], ["O", 0.2194, 0.0993, 0.7657], ["La", 0.2537, 0.7226, 0.707]]}, "structure_after_r2scan": {"lattice_angstrom": [[8.708, 4.354, 0.0], [-4.354, 8.708, 0.0], [0.0, 0.0, 30.855]], "sites_fractional": [["Si", 0.0068, 0.0028, 0.4211], ["Si", 0.2985, 0.0995, 0.4234], ["Si", 0.1916, 0.3976, 0.4221], ["Si", 0.4796, 0.4939, 0.42], ["Si", 0.4184, 0.8061, 0.42], ["Si", 0.7069, 0.8993, 0.4183], ["Si", 0.6005, 0.2003, 0.4235], ["Si", 0.8924, 0.2956, 0.4252], ["Si", 0.7689, 0.5774, 0.4282], ["Si", 0.133, 0.7135, 0.4264], ["C", 0.2478, 0.2494, 0.3881], ["C", 0.3555, 0.9532, 0.3873], ["C", 0.4508, 0.6501, 0.3864], ["C", 0.5447, 0.3467, 0.3874], ["C", 0.6514, 0.0509, 0.387], ["C", 0.7533, 0.7394, 0.3906], ["C", 0.8429, 0.4471, 0.39], ["C", 0.9485, 0.1511, 0.388], ["C", 0.0562, 0.8484, 0.3889], ["C", 0.1486, 0.5548, 0.3901], ["Si", 0.0986, 0.2001, 0.3529], ["Si", 0.2032, 0.9009, 0.3527], ["Si", 0.298, 0.601, 0.3524], ["Si", 0.397, 0.2978, 0.3525], ["Si", 0.5017, 0.0023, 0.352], ["Si", 0.6019, 0.6973, 0.3524], ["Si", 0.6969, 0.3984, 0.353], ["Si", 0.8011, 0.1011, 0.3525], ["Si", 0.9044, 0.7955, 0.3541], ["Si", 0.9963, 0.5022, 0.3547], ["C", 0.15, 0.05, 0.3175], ["C", 0.45, 0.15, 0.3175], ["C", 0.35, 0.45, 0.3175], ["C", 0.65, 0.55, 0.3175], ["C", 0.55, 0.85, 0.3175], ["C", 0.85, 0.95, 0.3175], ["C", 0.75, 0.25, 0.3175], ["C", 0.05, 0.35, 0.3175], ["C", 0.95, 0.65, 0.3175], ["C", 0.25, 0.75, 0.3175], ["Si", 0.0, 0.0, 0.2822], ["Si", 0.3, 0.1, 0.2822], ["Si", 0.2, 0.4, 0.2822], ["Si", 0.5, 0.5, 0.2822], ["Si", 0.4, 0.8, 0.2822], ["Si", 0.7, 0.9, 0.2822], ["Si", 0.6, 0.2, 0.2822], ["Si", 0.9, 0.3, 0.2822], ["Si", 0.8, 0.6, 0.2822], ["Si", 0.1, 0.7, 0.2822], ["C", 0.25, 0.25, 0.247], ["C", 0.35, 0.95, 0.247], ["C", 0.45, 0.65, 0.247], ["C", 0.55, 0.35, 0.247], ["C", 0.65, 0.05, 0.247], ["C", 0.75, 0.75, 0.247], ["C", 0.85, 0.45, 0.247], ["C", 0.95, 0.15, 0.247], ["C", 0.05, 0.85, 0.247], ["C", 0.15, 0.55, 0.247], ["Si", 0.1, 0.2, 0.2117], ["Si", 0.2, 0.9, 0.2117], ["Si", 0.3, 0.6, 0.2117], ["Si", 0.4, 0.3, 0.2117], ["Si", 0.5, 1.0, 0.2117], ["Si", 0.6, 0.7, 0.2117], ["Si", 0.7, 0.4, 0.2117], ["Si", 0.8, 0.1, 0.2117], ["Si", 0.9, 0.8, 0.2117], ["Si", 1.0, 0.5, 0.2117], ["C", 0.15, 0.05, 0.1764], ["C", 0.45, 0.15, 0.1764], ["C", 0.35, 0.45, 0.1764], ["C", 0.65, 0.55, 0.1764], ["C", 0.55, 0.85, 0.1764], ["C", 0.85, 0.95, 0.1764], ["C", 0.75, 0.25, 0.1764], ["C", 0.05, 0.35, 0.1764], ["C", 0.95, 0.65, 0.1764], ["C", 0.25, 0.75, 0.1764], ["Si", 0.0, 0.0, 0.1411], ["Si", 0.3, 0.1, 0.1411], ["Si", 0.2, 0.4, 0.1411], ["Si", 0.5, 0.5, 0.1411], ["Si", 0.4, 0.8, 0.1411], ["Si", 0.7, 0.9, 0.1411], ["Si", 0.6, 0.2, 0.1411], ["Si", 0.9, 0.3, 0.1411], ["Si", 0.8, 0.6, 0.1411], ["Si", 0.1, 0.7, 0.1411], ["C", 0.25, 0.25, 0.1058], ["C", 0.35, 0.95, 0.1058], ["C", 0.45, 0.65, 0.1058], ["C", 0.55, 0.35, 0.1058], ["C", 0.65, 0.05, 0.1058], ["C", 0.75, 0.75, 0.1058], ["C", 0.85, 0.45, 0.1058], ["C", 0.95, 0.15, 0.1058], ["C", 0.05, 0.85, 0.1058], ["C", 0.15, 0.55, 0.1058], ["Si", 0.1, 0.2007, 0.071], ["Si", 0.2011, 0.8992, 0.0709], ["Si", 0.3004, 0.6002, 0.0701], ["Si", 0.4007, 0.3002, 0.0703], ["Si", 0.5003, 0.9996, 0.0702], ["Si", 0.5989, 0.7014, 0.0701], ["Si", 0.6994, 0.4012, 0.0702], ["Si", 0.7993, 0.1012, 0.0705], ["Si", 0.8992, 0.801, 0.0709], ["Si", 0.9998, 0.5008, 0.0705], ["C", 0.1508, 0.051, 0.0359], ["C", 0.4518, 0.1505, 0.0351], ["C", 0.35, 0.449, 0.0348], ["C", 0.6482, 0.5511, 0.0354], ["C", 0.5487, 0.8514, 0.0345], ["C", 0.8491, 0.951, 0.0356], ["C", 0.7501, 0.251, 0.0349], ["C", 0.0509, 0.3488, 0.0347], ["C", 0.9495, 0.6517, 0.0357], ["C", 0.2509, 0.7521, 0.035], ["Si", 0.0013, 0.9977, 0.0033], ["Si", 0.3017, 0.0983, 0.0026], ["Si", 0.1999, 0.4019, 0.0007], ["Si", 0.499, 0.5038, 0.9994], ["Si", 0.4016, 0.7961, 0.9986], ["Si", 0.6973, 0.9052, 0.9996], ["Si", 0.6023, 0.1981, 0.9988], ["Si", 0.8992, 0.3036, 0.001], ["Si", 0.7969, 0.6056, 0.0017], ["Si", 0.1002, 0.7011, 0.002], ["Ta", 0.2888, 0.3853, 0.6552], ["O", 0.8413, 0.561, 0.4757], ["N", 0.0354, 0.4, 0.7962], ["O", 0.8457, 0.8524, 0.879], ["O", 0.2852, 0.7597, 0.4477], ["O", 0.085, 0.6748, 0.5646], ["O", 0.4397, 0.7316, 0.6218], ["La", 0.1148, 0.9679, 0.5243], ["N", 0.2262, 0.6141, 0.8554], ["O", 0.7661, 0.8785, 0.7135], ["N", 0.1832, 0.8697, 0.6374], ["O", 0.5269, 0.7039, 0.7146], ["N", 0.9551, 0.1832, 0.7472], ["O", 0.5822, 0.1719, 0.5553], ["La", 0.7872, 0.0233, 0.7808], ["O", 0.0561, 0.7039, 0.4719], ["O", 0.6396, 0.8608, 0.575], ["O", 0.6863, 0.5995, 0.6416], ["O", 0.8502, 0.9517, 0.4449], ["O", 0.6001, 0.0057, 0.6575], ["N", 0.7437, 0.2463, 0.4554], ["Ta", 0.6444, 0.293, 0.8401], ["N", 0.1504, 0.0484, 0.4512], ["La", 0.7088, 0.0149, 0.5187], ["O", 0.0734, 0.7838, 0.7412], ["O", 0.9528, 0.1458, 0.975], ["O", 0.5463, 0.3495, 0.9751], ["N", 0.6562, 0.0533, 0.9694], ["O", 0.468, 0.3999, 0.6356], ["N", 0.4815, 0.36, 0.8642], ["La", 0.4243, 0.0596, 0.6026], ["N", 0.9017, 0.0686, 0.5637], ["Ta", 0.0887, 0.181, 0.801], ["O", 0.3233, 0.7783, 0.7827], ["Ta", 0.8919, 0.7238, 0.7269], ["O", 0.4509, 0.1473, 0.4478], ["O", 0.3376, 0.9656, 0.8533], ["O", 0.3068, 0.187, 0.6597], ["N", 0.5487, 0.9822, 0.764], ["O", 0.9392, 0.7504, 0.6655], ["N", 0.7936, 0.611, 0.5636], ["N", 0.8486, 0.7631, 0.7903], ["La", 0.9445, 0.5391, 0.6282], ["O", 0.3608, 0.9216, 0.6989], ["O", 0.6974, 0.583, 0.8959], ["O", 0.8988, 0.3552, 0.576], ["O", 0.6128, 0.5381, 0.4491], ["Ta", 0.5484, 0.8995, 0.7077], ["O", 0.887, 0.8438, 0.5221], ["Ta", 0.0051, 0.2007, 0.5951], ["O", 0.3467, 0.9547, 0.9748], ["O", 0.1989, 0.2711, 0.8486], ["La", 0.4495, 0.6003, 0.8887], ["N", 0.8476, 0.4555, 0.9732], ["O", 0.0457, 0.3501, 0.4474], ["O", 0.9576, 0.1081, 0.6485], ["O", 0.0498, 0.8521, 0.9768], ["N", 0.8631, 0.5265, 0.7155], ["La", 0.8214, 0.9288, 0.6301], ["N", 0.7099, 0.3427, 0.7811], ["O", 0.2184, 0.5736, 0.6376], ["La", 0.6893, 0.3902, 0.5303], ["O", 0.6281, 0.1005, 0.8466], ["La", 0.3619, 0.1725, 0.891], ["Ta", 0.1059, 0.4667, 0.854], ["N", 0.98, 0.0591, 0.833], ["La", 0.8271, 0.0696, 0.9041], ["Ta", 0.4533, 0.8841, 0.8104], ["Ta", 0.2518, 0.7473, 0.5995], ["La", 0.1471, 0.0521, 0.6963], ["O", 0.047, 0.3982, 0.91], ["N", 0.932, 0.5775, 0.8583], ["N", 0.5738, 0.7571, 0.8382], ["Ta", 0.9333, 0.6662, 0.5232], ["O", 0.3387, 0.4463, 0.4468], ["O", 0.092, 0.3438, 0.6406], ["O", 0.525, 0.5477, 0.5515], ["O", 0.5641, 0.8555, 0.4471], ["O", 0.2538, 0.2462, 0.9741], ["La", 0.1087, 0.8191, 0.8212], ["Ta", 0.6064, 0.6688, 0.5893], ["N", 0.7852, 0.3009, 0.8841], ["O", 0.3322, 0.4515, 0.7101], ["Ta", 0.8551, 0.4647, 0.9076], ["O", 0.7527, 0.7545, 0.977], ["Ta", 0.891, 0.37, 0.7568], ["O", 0.3119, 0.8798, 0.556], ["O", 0.1787, 0.1526, 0.5709], ["La", 0.5913, 0.4829, 0.6987], ["O", 0.15, 0.5528, 0.9779], ["Ta", 0.7754, 0.7118, 0.8471], ["N", 0.4478, 0.6486, 0.9701], ["O", 0.2074, 0.0613, 0.7728], ["La", 0.2726, 0.7001, 0.7064]]}, "definitions": "The barrier for holes is the channel's valence edge less the insulator's, and that for electrons is the insulator's conduction edge less the channel's. By our own rule, the glass's valence edge passes over one filled level for every 20 anions, which in oxides usually puts it 0.2 to 0.7 eV under the highest, and with nitrogen can put it further. Its conduction edge passes over up to as many empty levels that are spread over fewer than ten atoms.", "run_times": ["r²SCAN and HSE06 on the channel's crystal in our DFT code (8 atoms): 9 s on 16 vCPUs (AMD EPYC).", "melt, quench and vibrations of the glass with PET-MAD, 6 runs (93 atoms): 2,244 to 2,349 s each on 4 vCPUs (AMD EPYC).", "r²SCAN relaxation of the glass in our DFT code, 6 runs (93 atoms): 164 to 508 s each on 16 vCPUs (AMD EPYC, Intel Xeon).", "levels of the glass in our DFT code, once with HSE06 and twice with dielectric-dependent PBE0, 6 runs (93 atoms): 208 to 1,402 s each on 16 vCPUs (AMD EPYC, Intel Xeon).", "melt and quench of the insulator on the channel with PET-MAD, 10 runs (224 atoms): 873 to 1,614 s each on 16 vCPUs (AMD EPYC).", "r²SCAN relaxation of the stack in our DFT code, 10 runs (224 atoms): 116 to 473 s each on 16 vCPUs (AMD EPYC, Intel Xeon)."]}